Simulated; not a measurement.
{"material": "amorphous Zr₀.₉Al₀.₁O₁.₆₇N₀.₁₉ on GaN", "family": "amorphous insulators on GaN and silicon carbide", "design": {"channel": "GaN", "host": "Zr", "guest": "Al", "share": 0.1, "nitrogen": 0.1}, "what": "one cell of amorphous Zr₀.₉Al₀.₁O₁.₆₇N₀.₁₉", "formula": "Al4Zr32N6O61", "method": "Quenched from the melt with the learned potential PET-MAD, which also gave the vibrations, and relaxed with its cell in r²SCAN (our DFT code). The gap with vibrations is from one snapshot, so its difference from the gap at rest is noisy. A gap is at Γ. It passes over one filled level for every 20 anions, and up to as many empty ones that are spread over fewer than ten atoms. The optical permittivity is from r²SCAN in VASP.", "check_against_measurements": {"summary": "Barriers for holes were compared with 18 photoemission values from three groups, mostly of simple oxides on GaN. A change of insulator within one group's values was 0.63 eV off, against 1.03 eV for predicting no change, but among the metal oxides alone it was hardly better than predicting no change. Barriers for electrons failed the same check (1.6 eV off, no better than no change), and oxynitrides, the interface's own dipole and the other properties are unchecked.", "properties": {"barrier for holes": {"bar": "missed, with an error in a change of 0.63 eV, where 0.5 was allowed and predicting no change gives 1.03", "least_change_taken_as_resolved": "0.65 eV"}}, "failed": {"barrier for electrons": "an error in a change of 1.63 eV, against a bar of 0.50 and 1.60 for predicting no change"}}, "known_limit": "Against 12 measured cases on GaN and SiC, ten of this method's conduction edges were within about 0.8 eV, as often high as low. MgO's was about 3 eV too low, and that of an oxide of Al and Ti 1.5 eV too high. So a change in the barrier for electrons between insulators was no better than predicting none.", "caveats": ["By our own rule, a cell is partly crystallised if its cations' strongest Bragg peak is over half a perfect crystal's. Glassy ones have 0.15 to 0.4 of it, and some lie between.", "The hybrid's gaps of these glasses can miss those of real films by about 2 eV either way. Silica's is 9.9 eV against a measured 8.9 (Afanas'ev and Stesmans, 2000), and MgO's barriers on GaN are 2.3 eV for holes and 0.1 for electrons, against a measured 1.2 and 2.8 (Supardan and colleagues, 2019)."], "quench_ps": 14.1, "partly_crystallised": false, "density_g_cm3": 5.075, "optical_permittivity_zz": 4.669, "gap_ev": {"r2scan": 3.744, "hse06": 4.67, "dielectric_dependent_pbe0": 5.122, "dielectric_dependent_pbe0_with_vibrations": 4.577}, "cations": {"Al": {"anions_around": 4.25, "median_bond_angstrom": 1.776}, "Zr": {"anions_around": 6.5, "median_bond_angstrom": 2.143}}, "largest_force_left_ev_angstrom": 0.049, "structure_from_learned_potential": {"lattice_angstrom": [[10.999, 0.0, 0.0], [0.0, 10.999, 0.0], [0.0, 0.0, 10.999]], "sites_fractional": [["O", 0.6017, 0.0755, 0.9313], ["O", 0.9284, 0.6255, 0.4837], ["O", 0.469, 0.3614, 0.4205], ["O", 0.9954, 0.5361, 0.2485], ["Zr", 0.6476, 0.4561, 0.7484], ["Zr", 0.5645, 0.3228, 0.2597], ["N", 0.8609, 0.5987, 0.7133], ["Zr", 0.0152, 0.074, 0.9735], ["O", 0.7362, 0.1737, 0.1539], ["O", 0.7531, 0.5243, 0.3588], ["Zr", 0.2081, 0.0705, 0.7341], ["O", 0.2555, 0.3726, 0.511], ["Zr", 0.311, 0.48, 0.3699], ["O", 0.0058, 0.0446, 0.7328], ["O", 0.6568, 0.8066, 0.9542], ["Zr", 0.7287, 0.3153, 0.0153], ["Zr", 0.9442, 0.0046, 0.557], ["Zr", 0.5649, 0.765, 0.1361], ["O", 0.0724, 0.8814, 0.4721], ["Zr", 0.4563, 0.2249, 0.9071], ["O", 0.4137, 0.43, 0.211], ["Zr", 0.8394, 0.8483, 0.1166], ["Zr", 0.0456, 0.3582, 0.172], ["Al", 0.1949, 0.7966, 0.5407], ["O", 0.3452, 0.6762, 0.7741], ["O", 0.3589, 0.1799, 0.7523], ["O", 0.9017, 0.2033, 0.5757], ["O", 0.5483, 0.6055, 0.7336], ["N", 0.2434, 0.7459, 0.0333], ["N", 0.6696, 0.4298, 0.148], ["Zr", 0.9067, 0.5601, 0.887], ["N", 0.7788, 0.041, 0.4555], ["O", 0.0161, 0.1837, 0.1192], ["Zr", 0.704, 0.1888, 0.5589], ["N", 0.9439, 0.3064, 0.3298], ["O", 0.1637, 0.6264, 0.4627], ["O", 0.3659, 0.3877, 0.9398], ["O", 0.7134, 0.2713, 0.3877], ["O", 0.667, 0.7252, 0.5258], ["O", 0.6196, 0.2997, 0.8502], ["Zr", 0.5078, 0.7538, 0.8463], ["Zr", 0.8465, 0.412, 0.4521], ["Zr", 0.1061, 0.2655, 0.4532], ["Al", 0.0377, 0.6432, 0.3648], ["O", 0.4845, 0.6476, 0.0141], ["O", 0.2912, 0.1271, 0.4827], ["O", 0.0089, 0.4205, 0.7978], ["Zr", 0.5538, 0.0658, 0.1203], ["O", 0.9021, 0.6729, 0.0499], ["Zr", 0.4898, 0.7236, 0.4454], ["Zr", 0.9689, 0.2398, 0.7421], ["O", 0.8713, 0.9464, 0.9586], ["O", 0.4657, 0.3985, 0.6856], ["O", 0.3827, 0.8747, 0.8945], ["O", 0.2415, 0.9092, 0.666], ["O", 0.8962, 0.4163, 0.0589], ["O", 0.8483, 0.8503, 0.6026], ["O", 0.0365, 0.7626, 0.2535], ["Zr", 0.1895, 0.3886, 0.8739], ["Zr", 0.8048, 0.5444, 0.1851], ["O", 0.8734, 0.1939, 0.8937], ["O", 0.9003, 0.9716, 0.235], ["O", 0.5413, 0.2543, 0.0756], ["Al", 0.3856, 0.5448, 0.6831], ["O", 0.1202, 0.7256, 0.6674], ["O", 0.0891, 0.9463, 0.0971], ["O", 0.4964, 0.1328, 0.2837], ["O", 0.1857, 0.3455, 0.2987], ["Zr", 0.388, 0.0116, 0.3841], ["Zr", 0.8454, 0.1455, 0.3001], ["O", 0.0687, 0.6629, 0.8886], ["O", 0.2266, 0.4881, 0.722], ["O", 0.7367, 0.3715, 0.6107], ["O", 0.741, 0.0544, 0.6918], ["O", 0.1223, 0.2111, 0.8754], ["O", 0.397, 0.5868, 0.5239], ["Zr", 0.208, 0.782, 0.8309], ["O", 0.017, 0.4093, 0.5383], ["O", 0.677, 0.9299, 0.1472], ["Zr", 0.3473, 0.5343, 0.08], ["O", 0.4902, 0.6709, 0.2796], ["Zr", 0.673, 0.9157, 0.5602], ["O", 0.1307, 0.212, 0.6378], ["O", 0.2434, 0.5883, 0.2261], ["O", 0.6008, 0.8723, 0.731], ["O", 0.3797, 0.0958, 0.0202], ["O", 0.329, 0.8299, 0.4523], ["Zr", 0.0568, 0.557, 0.6427], ["Zr", 0.0983, 0.6545, 0.0918], ["Zr", 0.2823, 0.9315, 0.058], ["Zr", 0.7142, 0.9679, 0.8538], ["O", 0.027, 0.0931, 0.3981], ["Al", 0.8196, 0.693, 0.5817], ["O", 0.2549, 0.9893, 0.2566], ["O", 0.5324, 0.1346, 0.5528], ["O", 0.7313, 0.7157, 0.1984], ["O", 0.5411, 0.9069, 0.4311], ["O", 0.7358, 0.4866, 0.9061], ["Zr", 0.0796, 0.9447, 0.2894], ["O", 0.4486, 0.9068, 0.1578], ["Zr", 0.3985, 0.2677, 0.5677], ["N", 0.1545, 0.4719, 0.0346], ["O", 0.1697, 0.9739, 0.8936]]}, "structure_after_r2scan": {"lattice_angstrom": [[11.239, 0.005, 0.049], [0.005, 11.08, 0.06], [0.049, 0.06, 10.74]], "sites_fractional": [["O", 0.596, 0.0811, 0.9238], ["O", 0.9515, 0.6303, 0.4803], ["O", 0.4702, 0.3581, 0.4266], ["O", 0.997, 0.539, 0.2333], ["Zr", 0.6441, 0.4629, 0.7446], ["Zr", 0.5629, 0.3226, 0.2612], ["N", 0.8666, 0.5963, 0.7025], ["Zr", 0.0094, 0.0717, 0.9625], ["O", 0.7306, 0.1706, 0.1464], ["O", 0.7699, 0.5359, 0.3682], ["Zr", 0.206, 0.0775, 0.7311], ["O", 0.2526, 0.3405, 0.5062], ["Zr", 0.3063, 0.4671, 0.3738], ["O", 0.9993, 0.0469, 0.7529], ["O", 0.6539, 0.8062, 0.9544], ["Zr", 0.7323, 0.3183, 0.0113], ["Zr", 0.9437, 0.0156, 0.5672], ["Zr", 0.5567, 0.7694, 0.1435], ["O", 0.0844, 0.905, 0.4868], ["Zr", 0.4604, 0.2336, 0.904], ["O", 0.4156, 0.4305, 0.2117], ["Zr", 0.8234, 0.8491, 0.1107], ["Zr", 0.0402, 0.3599, 0.1597], ["Al", 0.205, 0.8295, 0.5544], ["O", 0.346, 0.6613, 0.7946], ["O", 0.3334, 0.2052, 0.7636], ["O", 0.8884, 0.2016, 0.5825], ["O", 0.5444, 0.613, 0.7169], ["N", 0.2349, 0.7581, 0.037], ["N", 0.678, 0.4264, 0.1566], ["Zr", 0.9068, 0.563, 0.8814], ["N", 0.7758, 0.044, 0.448], ["O", 0.9956, 0.1899, 0.1091], ["Zr", 0.7047, 0.186, 0.5601], ["N", 0.9384, 0.3139, 0.3258], ["O", 0.1585, 0.5577, 0.4549], ["O", 0.3678, 0.3917, 0.944], ["O", 0.7142, 0.2737, 0.3868], ["O", 0.6793, 0.7229, 0.5173], ["O", 0.6214, 0.309, 0.8529], ["Zr", 0.5067, 0.7515, 0.8466], ["Zr", 0.8442, 0.4089, 0.4596], ["Zr", 0.0932, 0.2668, 0.4405], ["Al", 0.0557, 0.6264, 0.356], ["O", 0.481, 0.652, 0.0212], ["O", 0.323, 0.0988, 0.5113], ["O", 0.0198, 0.4307, 0.801], ["Zr", 0.5494, 0.0699, 0.1197], ["O", 0.9009, 0.6821, 0.0485], ["Zr", 0.4939, 0.7164, 0.4621], ["Zr", 0.9705, 0.256, 0.7379], ["O", 0.8606, 0.9555, 0.9564], ["O", 0.4658, 0.3991, 0.6952], ["O", 0.3854, 0.8702, 0.8981], ["O", 0.2529, 0.9109, 0.6844], ["O", 0.8938, 0.4258, 0.0489], ["O", 0.8584, 0.8492, 0.5883], ["O", 0.06, 0.7598, 0.264], ["Zr", 0.1985, 0.3845, 0.8694], ["Zr", 0.8049, 0.5484, 0.1858], ["O", 0.8669, 0.2169, 0.883], ["O", 0.8953, 0.9612, 0.232], ["O", 0.5396, 0.2587, 0.0758], ["Al", 0.3842, 0.5414, 0.686], ["O", 0.1469, 0.7166, 0.6524], ["O", 0.0894, 0.9648, 0.0981], ["O", 0.4981, 0.1315, 0.2906], ["O", 0.1786, 0.3376, 0.285], ["Zr", 0.3898, 0.9979, 0.3799], ["Zr", 0.844, 0.1453, 0.2919], ["O", 0.068, 0.6691, 0.8839], ["O", 0.2314, 0.4811, 0.7134], ["O", 0.7299, 0.3711, 0.6119], ["O", 0.7546, 0.0392, 0.6869], ["O", 0.1157, 0.2164, 0.8647], ["O", 0.39, 0.5777, 0.5222], ["Zr", 0.2155, 0.7805, 0.8345], ["O", 0.0065, 0.3904, 0.5601], ["O", 0.6663, 0.9312, 0.1481], ["Zr", 0.3448, 0.534, 0.0812], ["O", 0.494, 0.6739, 0.2917], ["Zr", 0.6835, 0.9093, 0.5532], ["O", 0.1085, 0.1729, 0.6093], ["O", 0.2427, 0.5844, 0.228], ["O", 0.5986, 0.8702, 0.7257], ["O", 0.3825, 0.0995, 0.0182], ["O", 0.3315, 0.8222, 0.4579], ["Zr", 0.0662, 0.5555, 0.6343], ["Zr", 0.0963, 0.6551, 0.0846], ["Zr", 0.2788, 0.9417, 0.0612], ["Zr", 0.7038, 0.9668, 0.8513], ["O", 0.0153, 0.0973, 0.3873], ["Al", 0.8319, 0.6925, 0.5671], ["O", 0.2468, 0.9892, 0.2625], ["O", 0.5415, 0.1454, 0.6024], ["O", 0.7217, 0.7138, 0.1943], ["O", 0.5402, 0.901, 0.4384], ["O", 0.7339, 0.498, 0.901], ["Zr", 0.0731, 0.9423, 0.2898], ["O", 0.4423, 0.9135, 0.1687], ["Zr", 0.4045, 0.2616, 0.5742], ["N", 0.1577, 0.4739, 0.0297], ["O", 0.1729, 0.9813, 0.895]]}, "run_times": ["r²SCAN and HSE06 on the channel's crystal in our DFT code (4 atoms): 11 s on 16 vCPUs (Intel Xeon).", "melt, quench and vibrations of the glass with PET-MAD, 6 runs (103 atoms): 1,138 to 2,050 s each on 4 vCPUs (AMD EPYC, Intel Xeon).", "r²SCAN relaxation of the glass in our DFT code, 6 runs (103 atoms): 181 to 484 s each on 16 vCPUs (AMD EPYC, Intel Xeon).", "levels of the glass in our DFT code, once with HSE06 and twice with dielectric-dependent PBE0, 6 runs (103 atoms): 314 to 489 s each on 16 vCPUs (Intel Xeon).", "melt and quench of the insulator on the channel with PET-MAD, 10 runs (285 atoms): 748 to 1,606 s each on 16 vCPUs (AMD EPYC, Intel Xeon).", "r²SCAN relaxation of the stack in our DFT code, 10 runs (375 atoms): 506 to 958 s each on 16 vCPUs (Intel Xeon)."]}